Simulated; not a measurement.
{"formula": "C13H4F5N", "space_group": "P-1", "property": "band gap", "method": {"name": "HSE06, without phonons or spin–orbit coupling, but for the values that name the coupling", "program": "dft", "known_error": ""}, "structure": {"cell": {"a": 5.864, "b": 8.003, "c": 10.534, "alpha": 81.88, "beta": 78.16, "gamma": 85.31}, "sites": [["C", "2i", 0.0549, 0.3824, 0.2967], ["C", "2i", 0.0756, 0.3046, 0.0804], ["C", "2i", 0.0691, 0.1488, 0.6591], ["C", "2i", 0.0819, 0.228, 0.8672], ["C", "2i", 0.1452, 0.8378, 0.0817], ["C", "2i", 0.1542, 0.9148, 0.2945], ["C", "2i", 0.1498, 0.766, 0.8777], ["C", "2i", 0.1699, 0.3783, 0.1709], ["C", "2i", 0.1655, 0.6885, 0.6611], ["C", "2i", 0.1895, 0.2987, 0.9515], ["C", "2i", 0.1881, 0.2188, 0.7344], ["C", "2i", 0.2586, 0.9096, 0.1666], ["C", "2i", 0.2637, 0.7609, 0.7455], ["H", "2i", 0.2366, 0.9687, 0.361], ["H", "2i", 0.3604, 0.3488, 0.9176], ["H", "2i", 0.3599, 0.2657, 0.6944], ["H", "2i", 0.4269, 0.9629, 0.127], ["N", "2i", 0.2547, 0.835, 0.957], ["F", "2i", 0.1436, 0.4548, 0.3802], ["F", "2i", 0.1675, 0.1357, 0.5333], ["F", "2i", 0.2749, 0.6824, 0.538], ["F", "2i", 0.3748, 0.4506, 0.1314], ["F", "2i", 0.4703, 0.8281, 0.7022]], "relaxed_in": "r²SCAN+rVV10", "starting_structure": "a measured one from the Crystallography Open Database"}, "values": {"band_gap_eV": 2.57, "gap_type": "direct", "valence_top_at": "Γ", "conduction_bottom_at": "Γ", "least_direct_gap_eV": 2.57, "band_gap_with_spin_orbit_eV": 2.57}, "ground_state": {"method": "r²SCAN+rVV10", "program": "dft", "energy_above_hull_meV_per_atom": 323, "band_gap_eV": 1.93, "magnetic_order": "none"}, "notes_on_the_results": {"notes": ["Spin–orbit coupling doesn't change the gap in r²SCAN on this structure, and so is taken not to change HSE06's.", "The remaining notes are on the crystal's structure and ground state.", "Its volume ends 7% smaller than in the measured structure from which it began. The calculation leaves out thermal and zero-point expansion."]}, "run_times": {"this_property": ["HSE06 single point with band energies (46 atoms, 24 k-points, bands at 4 k-points): 56 s on 32 vCPUs (Intel Xeon).", "r²SCAN single point, 2 runs (46 atoms): 11 s (24 k-points) and 48 s (84 k-points) on 16 vCPUs (Intel Xeon).", "r²SCAN single point with band energies, 2 runs (46 atoms, 24 k-points): 18 s (bands at 24 k-points) and 30 s (bands at 80 k-points) on 16 vCPUs (Intel Xeon).", "r²SCAN+SOC single point with band energies (46 atoms, 24 k-points, with a search for the band edges over many further k-points): 35 s on 16 vCPUs (Intel Xeon).", "Together these used 68 vCPU-minutes.", "Of these, the runs added for a study of the band edges with spin–orbit coupling (methods run: r²SCAN, r²SCAN+SOC) used 38 vCPU-minutes.", "A calculation may also rest on runs that weren't added for it."]}}